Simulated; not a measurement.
{"formula": "CuC10N2H6I4Br2", "space_group": "P-1", "property": "electric field gradients and quadrupole couplings", "method": {"name": "r²SCAN+rVV10", "program": "dft", "known_error": "In our tests on 74 crystals, none a known magnet or with a U, 83 quadrupole couplings lay typically 10% from the measured ones, but small ones can be far off, and in four salts with nearly degenerate d orbitals Fe's Mössbauer splittings were mostly 1.6 to 3 times too large."}, "notes": ["The gradients are for atoms at rest. Vzz is the tensor's principal value of largest size. A coupling is the size of eQVzz/h, for the isotope's tabulated quadrupole moment Q (Stone, IAEA, INDC(NDS)-0833, 2021). A site's number counts its element's sites in the structure's order.", "Spin–orbit coupling is left out, which can move the gradients at and beside I. In our tests it moved some heavy elements' by next to nothing, and Bi's in Bi₂Se₃ by over half.", "The gradients are those of the magnetic state, whose order, uneven filling of the orbitals or slight distortion can give a site a gradient or an asymmetry that the structure's symmetry forbids. Where it makes a site's atoms differ, the largest is given. An NQR line leaves out the hyperfine field of that order, which would split it.", "Our tests had no ²H, and no ¹⁴N in a molecule. Where water or a CH₃, NH₃ or NH₄ group turns, a measured coupling is an average, and can be far smaller.", "The remaining notes are on the crystal's structure and ground state.", "Without a U, the gap in r²SCAN+rVV10 of a compound with moments on an open d shell can be several times too narrow.", "r²SCAN+rVV10 can choose the wrong magnetic order, or give one to a crystal that really has none."], "caution": "Some of these results are doubtful; see the notes after them.", "values": {"sites": {"Cu": {"Vzz_1e21_V_per_m2": -3.62, "asymmetry": 0.6, "Vzz_axis": "at 88° to its shortest bond (to N)", "isotope": "63Cu", "quadrupole_coupling_size_MHz": 19.3, "highest_NQR_line_MHz": 10.2}, "C1": {"Vzz_1e21_V_per_m2": 2.76, "asymmetry": 0.31}, "C2": {"Vzz_1e21_V_per_m2": -1.96, "asymmetry": 0.06}, "C3": {"Vzz_1e21_V_per_m2": 3.64, "asymmetry": 0.17}, "C4": {"Vzz_1e21_V_per_m2": -2.7, "asymmetry": 0.82}, "C5": {"Vzz_1e21_V_per_m2": -2.64, "asymmetry": 0.05}, "N": {"Vzz_1e21_V_per_m2": -4.96, "asymmetry": 0.23, "isotope": "14N", "quadrupole_coupling_size_MHz": 2.45, "highest_NQR_line_MHz": 1.98}, "H1": {"Vzz_1e21_V_per_m2": 2.8, "asymmetry": 0.04, "isotope": "2H", "quadrupole_coupling_size_MHz": 0.194, "highest_NQR_line_MHz": 0.147}, "H2": {"Vzz_1e21_V_per_m2": 2.84, "asymmetry": 0.06, "isotope": "2H", "quadrupole_coupling_size_MHz": 0.196, "highest_NQR_line_MHz": 0.15}, "H3": {"Vzz_1e21_V_per_m2": 2.77, "asymmetry": 0.1, "isotope": "2H", "quadrupole_coupling_size_MHz": 0.192, "highest_NQR_line_MHz": 0.149}, "I1": {"Vzz_1e21_V_per_m2": 113, "asymmetry": 0.02, "isotope": "127I", "quadrupole_coupling_size_MHz": 1886, "highest_NQR_line_MHz": 566}, "I2": {"Vzz_1e21_V_per_m2": 116, "asymmetry": 0.09, "isotope": "127I", "quadrupole_coupling_size_MHz": 1933, "highest_NQR_line_MHz": 579}, "Br": {"Vzz_1e21_V_per_m2": 26.6, "asymmetry": 0.53, "isotope": "79Br", "quadrupole_coupling_size_MHz": 199, "highest_NQR_line_MHz": 104}}}, "structure": {"cell": {"a": 6.602, "b": 8.471, "c": 8.576, "alpha": 71.57, "beta": 75.02, "gamma": 90.41}, "sites": [["Cu", "1a", 0, 0, 0], ["C", "2i", 0.0614, 0.3953, 0.1838], ["C", "2i", 0.097, 0.2772, 0.1014], ["C", "2i", 0.138, 0.6076, 0.7101], ["C", "2i", 0.2495, 0.8381, 0.7826], ["C", "2i", 0.2953, 0.7267, 0.693], ["N", "2i", 0.0556, 0.8358, 0.8827], ["H", "2i", 0.1678, 0.5173, 0.6433], ["H", "2i", 0.1863, 0.4877, 0.1668], ["H", "2i", 0.3669, 0.932, 0.7752], ["I", "2i", 0.3962, 0.2621, 0.9489], ["I", "2i", 0.3995, 0.2551, 0.4643], ["Br", "2i", 0.1007, 0.8108, 0.248]], "relaxed_in": "r²SCAN+rVV10", "starting_structure": "a measured one from the Crystallography Open Database"}, "ground_state": {"method": "r²SCAN+rVV10", "program": "dft", "energy_above_hull_meV_per_atom": 308, "magnetic_order": "ferromagnetic", "kind_of_order_is_decided_in_this_method": false}, "notes_on_the_results": {"notes": ["By Löwdin's projections, Cu's d orbitals hold 9.43 electrons, and dxy + dx²−y² − (dxz + dyz)/2 − dz² is −0.46, with z along the axis of Vzz. These counts move charge from anions to cations, so they compare only between sites with like neighbours, and to about 0.03 electron. A positive imbalance makes Vzz more positive, but uneven p orbitals, which aren't counted, often outweigh it.", "Where the asymmetry is near 1, Vzz's sign and axis say little.", "The remaining notes are on the crystal's structure and ground state.", "The magnetic order is undecided, since the lowest states are too close to rank with confidence.", "The gap depends on the order: in r²SCAN+rVV10 and on the same k-points, another state, with opposed spins and no net moment, has a gap that is 0.05 eV wider."]}, "run_times": {"this_property": ["r²SCAN+rVV10 single point with electric field gradients (25 atoms, 96 k-points, spin-polarised): 33 s on 16 vCPUs (AMD EPYC).", "r²SCAN+rVV10 single point (25 atoms, 96 k-points, spin-polarised): 38 s on 16 vCPUs (AMD EPYC).", "Together these used 19 vCPU-minutes."]}}